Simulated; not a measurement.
{"title": "On YF₃(010), one Y atom takes 2 hfac in exchange for the surface's halide", "sort": "ligand exchange", "process": "A model of a step in thermal atomic layer etching. Materials and reagents are varied systematically, so this pair needn't be a known or workable etch.", "surface": "YF₃(010). The reacting atom is one of the top Y atoms, chosen for its low coordination. It starts with 8 F as neighbours, of which no F is terminal.", "notation": "Each energy is that of its equation's right side less the left, so it's negative where energy is released. What isn't in square brackets is a gas. hfac is hexafluoroacetylacetonate.", "series": [{"series": "On fluorides and fluorinated surfaces, a metal atom takes 2 hfac in exchange for the surface's halide", "what_changes": "the surface", "here": "YF₃(010)"}, {"series": "On YF₃(010), one Y atom takes 2 of an anionic ligand in exchange for the surface's halide", "what_changes": "the ligand", "here": "hfac"}, {"series": "On YF₃(010), one Y atom takes one hfac after another", "what_changes": "their number", "here": 2}], "method": {"slab": "The slab was cut from the crystal, at r²SCAN+rVV10's lattice, as a stoichiometric and nonpolar one whose ending the learned potential PET-MAD chose. Both its sides were relaxed in r²SCAN+rVV10 before its lowest atoms were held. For this record DFT relaxed all but the 36 held atoms of the slab's 144 (Y₃₆F₁₀₈), in a periodic cell of 13.02 by 13.46 Å at 71° (1.66 nm²) that is 30 Å high.", "dft": "Plane-wave PAW DFT in our DFT code, with a cutoff of 570 eV (around which the plane waves fade out), the Γ point alone, Gaussian smearing of 0.02 eV and a dipole correction. Each gas is one molecule in a box, at the same cutoff. Structures were converged on r²SCAN+rVV10's own forces, to 0.03 eV/Å unless a doubt says otherwise, by our optimiser, in which a learned potential only chooses the next point. Each energy is then a single point with a search for lower electronic states, magnetic ones included. The values in HSE06-D3(BJ), rev-vdW-DF2, RPBE and ωB97M-V are such single points on r²SCAN+rVV10's structures, and not those methods' own minima or saddles. RPBE has no dispersion term, so can put a state that dispersion binds, as it does a large adsorbed molecule, far too high.", "search": "Each changed surface was searched with the potential PET-MAD-S 1.6, learned from r²SCAN without spin, with D3(BJ) added, in 144 to 528 relaxations from random starts, short hot dynamics, ligands placed anew and hops of anions. Only forms in which every ligand is whole and bonded to the reacting atom, and no other metal atom has moved by over 1.6 Å, were counted. Those counts include a deeper search, from new starts and with more moves of anions, for the surface with 2 hfac on its Y atom and 2 F fewer and the surface without its Y atom and 3 F. The vacancy was also searched without the limit on moves, which gained 0.1 eV at most. Molecules' shapes and spins were searched with the learned potential OrbMol-v2. DFT relaxed the lowest one or few of each, and its own lowest is given. A lower form may exist.", "crystal": "The bulk crystal is YF₃ in the space group Pnma, relaxed in r²SCAN+rVV10, with a 4×3×5 mesh of k-points."}, "known_errors": ["This sort missed our check against the temperatures at which chlorosilanes and TiCl₄ begin to etch fluoride powders, which tests only an order. Over 17 cases, the energy of an atom's whole removal from one flat face in r²SCAN+rVV10 put 28 of 38 like pairs (74%) in the measured order, where the mark was 75% and chance gives 50%. Those cases rest on seven slabs, and no other ligand or sort of surface was tested.", "A search with twice the effort and another seed led DFT to a form of one of the changed surfaces over 0.1 eV lower in 11 of 46 repeated cases (by up to 1.33 eV). Those repeats were made without any deeper search. On halides, slabs with 1.5 to 2.1 times the atoms changed 12 cases' energies by 0.076 eV on average (2.1% of their mean size), and by at most 0.22. VASP, on the same structures and where it found the same total moments, changed 26 cases' energies by 0.035 eV on average (1.3% of their mean size), and by at most 0.18. A finer k-mesh changed 24 cases' energies by 0.007 eV on average (0.2% of their mean size), and by at most 0.08.", "With two or more ligands on the atom, one search alone can miss a far lower form. ", "Molecules and crystals passed our check of the changes between like cases, against measured or tabulated enthalpies, which include the vibrations that these energies lack. r²SCAN+rVV10's mean errors, with their shares of the enthalpies' mean size, were 0.17 eV (5%) for 19 sublimations of halides, 0.10 eV (9%) for 13 gaseous dimers and adducts, 0.31 eV (33%) for 9 gas reactions that each exchange two to four F for Cl (half of it from InF₃ alone) and 0.33 eV (35%) for 4 reactions that form gaseous acetylacetonates. In the first two groups its values mostly lie above the enthalpies. On r²SCAN+rVV10's structures the four shares were 4, 8, 50 and 52% in HSE06-D3(BJ); 11, 10, 39 and 46% in rev-vdW-DF2; 43, 42, 41 and 53% in RPBE; 4, 5, 35 and 24% in ωB97M-V.", "Energies are electronic ones, extrapolated to no smearing, with no zero-point, thermal or entropy terms and no spin–orbit coupling. They hold for this slab and coverage, and the slab's size wasn't varied for this case.", "These are differences between minima. No barrier was calculated, nor any decomposition of the ligands, and each gas is the one written molecule, though some would condense or form larger ones."], "values": [{"quantity": "energy to take up the last ligand from its acid", "definition": "[the surface with 1 hfac on its Y atom and 1 F fewer] + Hhfac → [the surface with 2 hfac on its Y atom and 2 F fewer] + HF", "eV": {"r²SCAN+rVV10": -0.22, "HSE06-D3(BJ)": -0.03, "rev-vdW-DF2": 0.05, "RPBE": 1.36, "ωB97M-V": -0.3}, "agreement": "The 4 methods with dispersion disagree on the sign, and span 0.35 eV, or 159% of r²SCAN+rVV10's value. RPBE, without dispersion, has the opposite sign to r²SCAN+rVV10."}, {"quantity": "energy for the atom to leave with its ligands", "definition": "[the surface with 2 hfac on its Y atom and 2 F fewer] → [the surface without its Y atom and 3 F] + YF(hfac)₂", "eV": {"r²SCAN+rVV10": 5.69, "HSE06-D3(BJ)": 4.81, "rev-vdW-DF2": 4.42, "RPBE": 0.39, "ωB97M-V": 5.84}, "agreement": "The 4 methods with dispersion agree on the sign, and span 1.42 eV, or 25% of r²SCAN+rVV10's value. RPBE, without dispersion, has the same sign as r²SCAN+rVV10."}, {"quantity": "energy for the atom to leave as its plain halide", "definition": "[the starting surface] → [the surface without its Y atom and 3 F] + YF₃", "eV": {"r²SCAN+rVV10": 6.57, "HSE06-D3(BJ)": 5.97, "rev-vdW-DF2": 5.6, "RPBE": 3.51, "ωB97M-V": 6.66}, "agreement": "The 4 methods with dispersion agree on the sign, and span 1.06 eV, or 16% of r²SCAN+rVV10's value. RPBE, without dispersion, has the same sign as r²SCAN+rVV10."}, {"quantity": "energy of the whole removal from this site", "definition": "[the starting surface] + 2 Hhfac → [the surface without its Y atom and 3 F] + YF(hfac)₂ + 2 HF", "eV": {"r²SCAN+rVV10": 5.17, "HSE06-D3(BJ)": 4.55, "rev-vdW-DF2": 4.39, "RPBE": 2.61, "ωB97M-V": 5.19}, "agreement": "The 4 methods with dispersion agree on the sign, and span 0.80 eV, or 15% of r²SCAN+rVV10's value. RPBE, without dispersion, has the same sign as r²SCAN+rVV10."}, {"quantity": "energy of the whole removal from the bulk crystal", "definition": "[one Y atom's share of the bulk crystal] + 2 Hhfac → YF(hfac)₂ + 2 HF", "eV": {"r²SCAN+rVV10": 3.42, "HSE06-D3(BJ)": 3.08, "rev-vdW-DF2": 2.91, "RPBE": 1.72, "ωB97M-V": 3.35}, "agreement": "The 4 methods with dispersion agree on the sign, and span 0.51 eV, or 15% of r²SCAN+rVV10's value. RPBE, without dispersion, has the same sign as r²SCAN+rVV10."}], "notes": ["In the search for the surface with 2 hfac on its Y atom and 2 F fewer, the learned potential met a form 0.11 eV below its own lowest, in which a ligand was no longer bonded to the reacting atom, and which DFT didn't calculate. That form was passed over, so the state may be metastable."], "states": {"about": "All of these are r²SCAN+rVV10's, unless a key names another method. An atom's number is its place in the cell, and a bonded neighbour is any atom within about 1.3 times the sum of the covalent radii. A slab's gap and edges are those of the whole thin slab at its k-points, surface states and underside included, so they aren't the material's own. Where a molecule has no bound empty level, its LUMO is a state of its box. The dipole is the whole cell's, and is positive where its positive end is on top. Numbers differ from state to state. Positions are those of the reacting atom, its ligands and their bonded neighbours, or of the atoms around a vacancy, with the vacuum along +z.", "each": [{"state": "the starting surface", "formula": "Y₃₆F₁₀₈", "bonded_neighbours_Å": {"Y27": "8 F at 2.22 to 2.46"}, "bonds_that_tie_it_to_the_surface_Å": {"Y27": [2.22, 2.22, 2.26, 2.27, 2.28, 2.32, 2.39, 2.46]}, "bader_charges_e": {"Y27": 2.43}, "gap_eV": {"r²SCAN+rVV10": 7.86, "HSE06-D3(BJ)": 9.2}, "band_edges_from_the_vacuum_eV": {"r²SCAN+rVV10": {"highest_filled": -9.48, "lowest_empty": -1.62}, "HSE06-D3(BJ)": {"highest_filled": -10.58, "lowest_empty": -1.39}}, "dipole_e_Å": 0.01, "positions_Å": "Y27 10.50 5.57 14.11; F57 12.57 6.51 14.15; F61 10.30 7.43 12.80; F67 8.23 6.51 14.16; F95 11.31 3.32 14.16; F101 11.38 5.33 11.98; F102 9.23 4.24 12.80; F124 10.25 7.39 15.37; F128 9.29 4.20 15.37"}, {"state": "the surface with 1 hfac on its Y atom and 1 F fewer", "formula": "Y₃₆C₅HO₂F₁₁₃", "other_starts_relaxed_by_dft_lie_higher_by_eV": [0.0, 0.1, 0.1], "bonded_neighbours_Å": {"Y27": "F123 2.25, F57 2.26, F127 2.30, F61 2.30, F101 2.36, F95 2.42, F67 2.48, O156 2.32, O144 2.44"}, "bonds_that_tie_it_to_the_surface_Å": {"Y27": [2.25, 2.26, 2.3, 2.3, 2.36, 2.42, 2.48]}, "ligands'_bonds_to_metal_atoms_Å": ["hfac: O144–Y27 2.44, O144–Y28 2.42, F148–Y28 2.61, O156–Y27 2.32"], "rise_from_its_starting_place_Å": 0.09, "bader_charges_e": {"Y27": 2.42, "O144": -1.27, "O156": -1.19, "sum over the ligands": -0.79}, "gap_eV": {"r²SCAN+rVV10": 3.54, "HSE06-D3(BJ)": 4.44}, "dipole_e_Å": 0.17}, {"state": "the surface with 2 hfac on its Y atom and 2 F fewer", "formula": "Y₃₆C₁₀H₂O₄F₁₁₈", "other_starts_relaxed_by_dft_lie_higher_by_eV": [0.0, 0.24, 0.34], "bonded_neighbours_Å": {"Y27": "F60 2.26, F57 2.26, F126 2.28, F100 2.33, F94 2.33, F66 2.54, O155 2.32, O143 2.44, O169 2.57"}, "bonds_that_tie_it_to_the_surface_Å": {"Y27": [2.26, 2.26, 2.28, 2.33, 2.33, 2.54]}, "ligands'_bonds_to_metal_atoms_Å": ["hfac: O143–Y27 2.44, O143–Y28 2.43, F147–Y28 2.62, O155–Y27 2.32", "hfac: O157–Y8 2.28, O169–Y11 2.33, O169–Y27 2.57"], "rise_from_its_starting_place_Å": 0.1, "bader_charges_e": {"Y27": 2.42, "O143": -1.27, "O155": -1.2, "O157": -1.21, "O169": -1.27, "sum over the ligands": -1.59}, "gap_eV": {"r²SCAN+rVV10": 3.29, "HSE06-D3(BJ)": 4.21}, "band_edges_from_the_vacuum_eV": {"r²SCAN+rVV10": {"highest_filled": -7.34, "lowest_empty": -4.05}, "HSE06-D3(BJ)": {"highest_filled": -7.89, "lowest_empty": -3.68}}, "dipole_e_Å": 0.27, "positions_Å": "Y8 13.41 8.77 14.20; Y11 8.94 8.79 14.09; Y27 10.61 5.56 14.21; Y28 8.98 2.31 14.10; F57 12.65 6.52 14.09; F60 10.33 7.42 12.97; F66 8.25 6.48 14.25; F94 11.30 3.33 14.22; F100 11.35 5.33 12.01; F126 9.23 4.24 12.96; O143 9.26 4.14 15.67; C144 9.34 3.84 16.92; C145 8.15 2.99 17.38; F146 8.29 2.47 18.59; F147 8.02 1.95 16.50; F148 7.02 3.69 17.33; C149 10.32 4.16 17.81; C150 11.45 4.91 17.40; C151 12.60 5.04 18.42; F152 13.19 3.85 18.59; F153 12.12 5.44 19.62; F154 13.51 5.92 18.02; O155 11.62 5.43 16.30; H156 10.26 3.80 18.83; O157 12.63 8.39 16.31; C158 12.22 8.46 17.46; C159 13.18 9.03 18.53; F160 13.01 8.41 19.71; F161 14.45 8.90 18.16; F162 12.92 10.33 18.71; C163 10.90 8.15 17.88; C164 9.94 7.81 16.96; C165 8.48 7.75 17.39; F166 7.98 6.52 17.25; F167 7.78 8.57 16.55; F168 8.25 8.16 18.63; O169 10.10 7.59 15.71; H170 10.62 8.29 18.91"}, {"state": "Hhfac", "formula": "C₅H₂O₂F₆", "bonded_neighbours_Å": {"H1": "O14 1.01"}, "bader_charges_e": {"H1": 0.65, "O14": -1.16}}, {"state": "HF", "formula": "HF", "bonded_neighbours_Å": {"H1": "F2 0.92"}, "bader_charges_e": {"H1": 0.72, "F2": -0.72}}, {"state": "the surface without its Y atom and 3 F", "formula": "Y₃₅F₁₀₅", "other_starts_relaxed_by_dft_lie_higher_by_eV": [0.08, 0.15], "bonded_neighbours_Å": {"F100": "Y27 2.15, Y29 2.22", "F60": "Y11 2.14, Y12 2.28", "F99": "Y12 2.16, Y26 2.18", "F124": "Y11 2.20, Y30 2.24", "F93": "Y25 2.17, Y27 2.21", "Y27": "F100 2.15, F96 2.20, F93 2.21, F103 2.22, F107 2.28, F125 2.28, F102 2.41", "Y11": "F60 2.14, F124 2.20, F70 2.23, F121 2.24, F64 2.25, F66 2.28, F57 2.48", "F56": "Y8 2.17, Y34 2.24"}, "gap_eV": {"r²SCAN+rVV10": 7.24, "HSE06-D3(BJ)": 8.47}, "dipole_e_Å": 0.33, "positions_Å": "Y11 9.01 8.77 13.99; Y27 9.16 2.35 14.03; F56 13.67 7.05 15.16; F60 10.40 7.58 12.88; F93 11.24 2.96 14.44; F99 11.41 5.34 11.85; F100 9.31 4.11 12.81; F124 8.19 6.81 14.54"}, {"state": "YF(hfac)₂", "formula": "YC₁₀H₂O₄F₁₃", "bonded_neighbours_Å": {"Y1": "F2 1.98, O17 2.25, O29 2.25, O3 2.25, O15 2.25"}, "bader_charges_e": {"Y1": 2.32, "F2": -0.75, "O3": -1.24, "O15": -1.24, "O17": -1.24, "O29": -1.24}, "homo_lumo_gap_eV": {"r²SCAN+rVV10": 3.34, "HSE06-D3(BJ)": 4.16}, "positions_Å": "Y1 11.51 10.53 7.97; F2 11.53 9.77 6.15; O3 10.96 8.98 9.50; C4 9.95 8.75 10.21; C5 10.09 7.52 11.12; F6 11.13 7.68 11.94; F7 10.31 6.43 10.37; F8 8.99 7.30 11.86; C9 8.77 9.50 10.25; C10 8.60 10.62 9.44; C11 7.28 11.40 9.50; F12 7.52 12.66 9.87; F13 6.41 10.87 10.37; F14 6.70 11.42 8.30; O15 9.43 11.09 8.62; H16 7.97 9.19 10.91; O17 13.58 10.60 8.85; C18 14.40 11.52 9.10; C19 15.72 11.03 9.71; F20 16.58 12.02 9.96; F21 15.47 10.40 10.87; F22 16.31 10.15 8.89; C23 14.23 12.89 8.87; C24 13.06 13.38 8.30; C25 12.92 14.89 8.05; F26 12.73 15.12 6.75; F27 14.00 15.58 8.44; F28 11.86 15.36 8.72; O29 12.05 12.71 7.95; H30 15.02 13.57 9.12"}, {"state": "YF₃", "formula": "YF₃", "bonded_neighbours_Å": {"Y1": "F2 1.99, F4 1.99, F3 1.99"}, "bader_charges_e": {"Y1": 2.32, "F4": -0.77}}]}, "run_times": ["r²SCAN+rVV10 relaxation in our DFT code, with the learned potential PET-MAD choosing the steps, 15 runs (140 to 170 atoms): 48 to 224 s each on 16 vCPUs (AMD EPYC, Intel Xeon).", "r²SCAN+rVV10 single point in our DFT code, with a search for lower electronic states, 15 runs (140 to 170 atoms): 97 to 475 s each on 16 vCPUs (AMD EPYC, Intel Xeon).", "search for low forms with the learned potential PET-MAD and D3(BJ), 7 runs (140 to 170 atoms): 2,504 to 5,103 s each on 16 vCPUs (AMD EPYC, Intel Xeon).", "search for low forms with the learned potential PET-MAD and D3(BJ) (144 atoms): 2,673 s on 32 vCPUs (AMD EPYC).", "rev-vdW-DF2 single point in our DFT code, with a search for lower electronic states, 5 runs (140 to 170 atoms): 47 to 123 s each on 16 vCPUs (AMD EPYC).", "RPBE single point in our DFT code, with a search for lower electronic states, 5 runs (140 to 170 atoms): 35 to 196 s each on 16 vCPUs (AMD EPYC, Intel Xeon).", "HSE06-D3(BJ) single point in our DFT code, with a search for lower electronic states, 4 runs (140 to 170 atoms): 19 to 22 s each on one H200.", "ωB97M-V single point in our DFT code, with a search for lower electronic states, 4 runs (140 to 170 atoms): 54 to 90 s each on one H200.", "search for a molecule's low forms with the learned potential OrbMol-v2, 4 runs (2 to 30 atoms): 13 to 215 s each on 8 vCPUs (AMD EPYC, Intel Xeon).", "r²SCAN+rVV10 relaxation of a molecule in our DFT code, with the learned potential OrbMol-v2 choosing the steps, 4 runs (2 to 30 atoms): 12 to 102 s each on 16 vCPUs (AMD EPYC).", "r²SCAN+rVV10 single point of a molecule in our DFT code, with a search for lower electronic states, 2 runs (15 to 30 atoms): 29 to 136 s each on 16 vCPUs (AMD EPYC).", "rev-vdW-DF2 single point of a molecule in our DFT code, with a search for lower electronic states, 2 runs (15 to 30 atoms): 20 to 46 s each on 16 vCPUs (AMD EPYC).", "RPBE single point of a molecule in our DFT code, with a search for lower electronic states, 2 runs (15 to 30 atoms): 13 to 66 s each on 16 vCPUs (AMD EPYC, Intel Xeon).", "HSE06-D3(BJ) single point of a molecule in our DFT code, with a search for lower electronic states, 2 runs (15 to 30 atoms): 13 to 19 s each on one H200.", "ωB97M-V single point of a molecule in our DFT code, with a search for lower electronic states, 2 runs (15 to 30 atoms): 22 to 37 s each on one H200.", "r²SCAN+rVV10 single point of a molecule in our DFT code, with a search for lower electronic states, 2 runs (2 to 4 atoms): 32 to 41 s each on 8 vCPUs (AMD EPYC).", "rev-vdW-DF2 single point of a molecule in our DFT code, with a search for lower electronic states, 2 runs (2 to 4 atoms): 18 to 20 s each on 8 vCPUs (AMD EPYC).", "RPBE single point of a molecule in our DFT code, with a search for lower electronic states, 2 runs (2 to 4 atoms): 9 to 12 s each on 8 vCPUs (AMD EPYC).", "HSE06-D3(BJ) single point of a molecule in our DFT code, with a search for lower electronic states, 2 runs (2 to 4 atoms): 19 to 25 s each on 8 vCPUs (AMD EPYC).", "ωB97M-V single point of a molecule in our DFT code, with a search for lower electronic states, 2 runs (2 to 4 atoms): 66 to 103 s each on 8 vCPUs (AMD EPYC).", "HSE06-D3(BJ) single point in our DFT code, with a search for lower electronic states (140 atoms): 21 s on one H100.", "ωB97M-V single point in our DFT code, with a search for lower electronic states (140 atoms): 56 s on one H100.", "r²SCAN+rVV10 single point of the bulk crystal in our DFT code, with a search for lower electronic states (16 atoms): 11 s on 16 vCPUs (AMD EPYC).", "rev-vdW-DF2 single point of the bulk crystal in our DFT code, with a search for lower electronic states (16 atoms): 7 s on 16 vCPUs (AMD EPYC).", "RPBE single point of the bulk crystal in our DFT code, with a search for lower electronic states (16 atoms): 6 s on 16 vCPUs (AMD EPYC).", "HSE06-D3(BJ) single point of the bulk crystal in our DFT code, with a search for lower electronic states (16 atoms): 19 s on one H100.", "ωB97M-V single point of the bulk crystal in our DFT code, with a search for lower electronic states (16 atoms): 21 s on one H100."]}